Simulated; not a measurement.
{"formula": "Hf2ON2", "space_group": "P1", "property": "orbital make-up of the electronic states", "method": {"name": "r²SCAN, with Löwdin's projections of the states", "program": "our DFT code", "known_error": "In our tests on 61 crystals, our DFT code and VASP agreed within 0.05 eV on a centre and 1 point on a share nine times in ten, but another choice of orbitals often changes a share by 10 to 60% of itself, and typically moves a centre by 0.1 eV, or by 0.3 for an early metal's d and 0.7 for a metal's p."}, "notes": ["Our DFT code projects the states on free atoms' orbitals, made orthogonal by Löwdin's method, and our own script averages over energy, so counts and shares are approximate.", "A shell's centre is the mean energy of the middle 80% of its filled states, over all its element's atoms, and its marks are the means around their 10% and 90% points. Its count includes its share of the bonds, so a formally empty shell has one too.", "What a shell has below the lowest energy that is counted, as in the 2s bands of N, O and F, is left out, so its count can be short.", "Energies are from the valence-band top, and states are counted down to −12 eV. A shell may have gaps between its marks, so its centre is a mean and needn't be a level. Weight in a distant band can pull a mark far out, and the centre too.", "The shares of the highest filled and the lowest empty state are means over any states that are degenerate with them. Those within 0.3 eV can differ, since a flatter band nearby can outweigh that state.", "The rest of the states lies in shells that aren't named, such as most elements' outer s, or in no orbital, as between the atoms. Most metals' empty p shells aren't projected on, so their neighbours' counts and shares take in part of that weight.", "These states are calculated without spin–orbit coupling, which would split Hf 5d.", "The remaining notes are on the crystal's structure and ground state.", "The gap in r²SCAN is typically 20 to 30% too narrow, by our tests."], "values": {"filled_shells": {"Hf 5d": {"electrons_per_atom": 1.9, "centre_eV": -3.39, "lower_mark_eV": -5.3, "upper_mark_eV": -1.3}, "O 2p": {"electrons_per_atom": 5.0, "centre_eV": -4.17, "lower_mark_eV": -5.5, "upper_mark_eV": -1.8}, "N 2p": {"electrons_per_atom": 4.2, "centre_eV": -2.24, "lower_mark_eV": -4.3, "upper_mark_eV": -0.6}}, "shares_within_0.3_eV_of_the_valence_band_top_percent": {"N 2p": 80, "Hf 5d": 10, "O 2p": 5, "the rest": 5}, "shares_within_0.3_eV_of_the_conduction_band_bottom_percent": {"Hf 5d": 89, "N 2p": 6, "O 2p": 2, "the rest": 3}, "shares_of_the_highest_filled_state_percent": {"N 2p": 84, "Hf 5d": 8, "O 2p": 3, "the rest": 5}, "shares_of_the_lowest_empty_state_percent": {"Hf 5d": 91, "N 2p": 5, "O 2p": 2, "the rest": 2}}, "structure": {"cell": {"a": 8.685, "b": 8.699, "c": 8.708, "alpha": 109.26, "beta": 109.55, "gamma": 109.38}, "sites": [["Hf", "1a", 0, 0, 0], ["Hf", "1a", 0.0005, 0.4914, 0.5006], ["Hf", "1a", 0.033, 0.7425, 0.2722], ["Hf", "1a", 0.2121, 0.4555, 0.2378], ["Hf", "1a", 0.2409, 0.28, 0.5173], ["Hf", "1a", 0.2476, 0.7727, 0.0282], ["Hf", "1a", 0.2792, 0.0222, 0.7332], ["Hf", "1a", 0.4701, 0.24, 0.215], ["Hf", "1a", 0.4953, 0.4992, 0.9863], ["Hf", "1a", 0.5015, 0.9807, 0.4815], ["Hf", "1a", 0.5288, 0.7482, 0.7749], ["Hf", "1a", 0.7139, 0.9552, 0.2392], ["Hf", "1a", 0.7484, 0.1984, 0.9531], ["Hf", "1a", 0.7577, 0.71, 0.4509], ["Hf", "1a", 0.7918, 0.5296, 0.7413], ["Hf", "1a", 0.9724, 0.239, 0.7038], ["O", "1a", 0.2279, 0.9829, 0.9405], ["O", "1a", 0.2582, 0.0243, 0.4735], ["O", "1a", 0.458, 0.4986, 0.2178], ["O", "1a", 0.5393, 0.4817, 0.7556], ["O", "1a", 0.5496, 0.2674, 0.0106], ["O", "1a", 0.7172, 0.267, 0.7254], ["O", "1a", 0.757, 0.7613, 0.7171], ["O", "1a", 0.948, 0.4577, 0.2131], ["N", "1a", 0.0064, 0.2331, 0.9562], ["N", "1a", 0.0364, 0.7678, 0.5366], ["N", "1a", 0.041, 0.5215, 0.761], ["N", "1a", 0.2316, 0.2512, 0.7604], ["N", "1a", 0.2412, 0.2148, 0.2609], ["N", "1a", 0.2726, 0.5365, 0.5215], ["N", "1a", 0.2728, 0.7173, 0.2535], ["N", "1a", 0.4487, 0.7128, 0.9706], ["N", "1a", 0.4888, 0.9537, 0.7193], ["N", "1a", 0.5077, 0.0345, 0.2602], ["N", "1a", 0.7235, 0.4512, 0.4568], ["N", "1a", 0.738, 0.9563, 0.5068], ["N", "1a", 0.7666, 0.7216, 0.213], ["N", "1a", 0.7727, 0.004, 0.0336], ["N", "1a", 0.9649, 0.2179, 0.4389], ["N", "1a", 0.9876, 0.7561, 0.0223]], "relaxed_in": "r²SCAN", "starting_structure": "a calculated one from the Materials Project"}, "ground_state": {"method": "r²SCAN", "program": "our DFT code", "energy_above_hull_meV_per_atom": 2, "magnetic_order": "none"}, "run_times": {"this_property": ["Our DFT code, r²SCAN single point with density of states (40 atoms, 4×4×4 k-mesh, 8×8×8 k-mesh for the density of states): 15 min on 16 vCPUs (AMD EPYC)."]}}